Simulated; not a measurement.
{"formula": "MnSn2", "space_group": "I4/mcm", "property": "relaxed structure and ground state", "method": {"name": "MS2", "program": "VASP 6.6.1", "in_general": "The crystal is relaxed with density functional theory in VASP, a plane-wave PAW code, using MS2, a meta-GGA functional, with spin. DFT starts from a learned potential's guess (PET-MAD or PET-OMat) where that lies near the starting structure, and from the starting structure too where the guess goes far. A few collinear magnetic orders are tried wherever a moment survives, and the relaxation keeps the starting symmetry unless such an order lowers it. All this is at 0 K, for perfectly ordered crystals, without zero-point energy, spin–orbit coupling, a Hubbard U or long-range dispersion forces. VASP gives the energies, forces and stresses, and our own optimiser moves the atoms and the cell, with the stress corrected for the finite cutoff. In our tests, runs on one structure settled in states up to 0.17 eV per atom apart, and volumes were up to 8% too small.", "caveats": ["In our tests on magnetic metals, MS2's runs in VASP on one structure settled in states up to 0.17 eV per atom apart."]}, "structure": {"cell": {"a": 6.68, "c": 5.374}, "sites": [["Mn", "4a", 0, 0, 0.25], ["Sn", "8h", 0.1634, 0.6634, 0]], "relaxed_in": "MS2", "starting_structure": "a measured one from the Crystallography Open Database", "before_relaxation": {"space_group": "I4/mcm", "cell": {"a": 6.644, "c": 5.421}, "sites": [["Mn", "4a", 0, 0, 0.25], ["Sn", "8h", 0.1614, 0.6614, 0]]}}, "values": {"volume_Å3_per_atom": 19.98, "density_g_per_cm3": 8.1, "formation_energy_eV_per_atom": -0.054, "band_gap_eV": 0.0, "magnetic_order": "antiferromagnetic", "net_spin_moment_μB_per_formula_unit": 0.0, "largest_atomic_spin_moment_μB": 2.84}, "measured": ["Measured at 157 K: a = 6.644 Å and c = 5.421 Å (Dong and DiSalvo, Acta Crystallographica E, 2005; COD 2207460). The relaxed volume is 0.2% larger. In the measured cell, the relaxed fractional coordinates put every atom within 0.02 Å of its measured place."], "notes_on_the_results": {"notes": ["Relaxed MnSn₂: space group I4/mcm, 6 atoms in the primitive cell, 19.98 Å³ per atom, 8.10 g/cm³", "Neighbours: Mn has 2 Mn at 2.69 Å and 8 Sn at 2.84 Å. Sn has 4 Mn at 2.84 Å and 11 Sn at 3.09 to 3.53 Å.", "Formation energy: −0.054 eV per atom, from antiferromagnetic distorted δ-Mn (space group I4/mmm, not its usual form) and white Sn (space group I4_1/amd; MS2 puts this form 101 meV per atom lower than grey Sn).", "Magnetism: antiferromagnetic, with no net moment. Spins are parallel out to 2.69 Å, and opposed in half of the Mn–Mn pairs at 4.72 Å and in none at 5.37 Å. The spins form alternating (110) layers, 4.7 Å apart. The moments within atomic spheres, whose radii are about 0.4 of each atom's shortest bond and so grow with it, are Mn ±2.84; Sn ±0.08 and 0.00 μB.", "This is the lowest state found from 15 collinear starts. On the structure relaxed from parallel spins, rougher runs with fewer k-points give the states these energies in meV per Mn, by the share of Mn–Mn pairs that are opposed: this order (none at 2.68 Å and half at 4.70 Å), −11.0; parallel, 0; half at 2.68 Å and all at 4.70 Å, +17.5; half at 2.68 Å and half at 4.70 Å, +57; all at 2.68 Å and all at 4.70 Å, +103. With each relaxed and with the full k-points, this state lies 36 meV per Mn below parallel spins. The list leaves out further states, from +73 up.", "Band gap (MS2): none, so it is a metal. The density of states at the Fermi level, averaged over about 0.1 eV, is 0.46 per eV per atom."]}, "run_times": {"this_calculation": ["VASP, MS2 single point, 13 runs (light settings): from 2.5 min (6 atoms, 192 k-points) to 3.3 h (12 atoms, 96 k-points, spin-polarised) on 4 vCPUs, summing to 5.5 h.", "VASP, MS2 single point, 9 runs (spin-polarised): from 8.5 min (12 atoms, 96 k-points, light settings) to 31 min (24 atoms, 64 k-points, light settings) on 16 vCPUs, summing to 2.5 h.", "The learned potential PET-OMat, finite-difference Hessian to precondition DFT's relaxation, 6 runs: from 6 s (6 atoms) to 11 s (12 atoms) on 4 vCPUs, summing to 50 s.", "VASP, MS2 relaxation, 3 runs (spin-polarised): from 18 min (6 atoms, 360 k-points, 3 steps) to 38 min (12 atoms, 108 k-points, 3 steps) on 16 vCPUs, summing to 78 min.", "VASP, MS2 relaxation, 3 runs (spin-polarised): from 29 min (12 atoms, 180 k-points, 3 steps) to 72 min (24 atoms, 75 k-points, 4 steps) on 32 vCPUs, summing to 2.5 h.", "VASP, MS2 single point with band energies (12 atoms, 180 k-points, bands at 109 k-points, spin-polarised): 40 min on 16 vCPUs (AMD EPYC).", "Together these used 172 vCPU-hours."]}}